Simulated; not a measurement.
{"film": "amorphous Ga–Zn oxide (Ga:Zn = 1:1)", "defect": "an oxygen vacancy", "method": "Plane-wave PAW DFT in VASP 6.6.1, with the potentials In_d, Ga_d_GW, Zn, O and H, at 450 eV, in a periodic amorphous cell of about 72 metal atoms, made self-consistent at the one k-point (¼, ¼, ¼). Each run begins with a rough one in PBEsol, which in a charged cell gives a BRMIX warning, as it starts from neutral atoms. Every run is a single point at a structure that r²SCAN relaxed in our DFT code, in a cell that a learned potential had quenched. A defect's structure is a minimum from a search about one site. It needn't be the lowest there, nor its charge the stable one. The cell has one defect for about 100 O, and a uniform background cancels any charge. Its O are matched to the perfect film's by the least movement, which also names any vacant site, and a distance from the defect is from the nearest of that site and its H. r²SCAN and LAK are meta-GGAs, and HSE06 is a screened hybrid. A shift is a core electron's binding energy, as XPS sees it, less its element's mean in the perfect cell. An initial-state shift has no hole, and is that of the depth of r²SCAN's 1s level, for the metals too. A shift with the hole comes from the cost in total energy of taking an electron from one atom's O 1s, In 3d, Ga 2p or Zn 2p shell and out of the cell, while the valence electrons relax, without spin, and the atoms and the other core electrons are held. That cost less the 1s level's depth is set against its mean over eight O, or two atoms of that metal, drawn at random from the perfect cell, and the difference is added to the initial-state shift. A defect's cell is aligned with the perfect one on the levels of the half of the atoms that lie furthest from the defect. The atoms described are any hydroxyl's O, the nearest metal to any H on metal and, where electrons are trapped, the nearby metal or pair of metals whose spheres gain most s electrons in r²SCAN. Beside an H, those must also match the metals that hold the electrons in our DFT code. If that leaves no O or no metal, the most changed one is added, which is that within 4 Å whose 1s level the defect moves most, up or down. In, Ga and Zn count as bonded to O within 2.65, 2.35 and 2.5 Å, and to H within 2.45, 2.2 and 2.25, and H to O within 1.3.", "film's_making": "The film is modelled by 8 cubic, periodic and stoichiometric cells of 162 atoms, with no surface and no hydrogen of their own. A learned potential cooled each from a melt, at 10 K/ps from 1,900 to 700 K, at no pressure. r²SCAN relaxed the cells to zero pressure, though a cube keeps a shear stress of about 1 GPa, and aged them: it put a vacancy (neutral, and +2) or a proton at each O, or a hydride beside each metal atom, relaxed, undid that and relaxed again, and kept any form that was over 0.04 eV lower with no O–O or metal–metal bond. A wider search can still find lower ones. A sputtered or ALD film isn't made so, and its structure may differ.", "known_errors": "An initial-state shift can have the wrong sign beside a defect: in our first 450 or so defects, r²SCAN's hole added 0.4 to 1.0 eV at a hydroxyl, and took 0.3 to 1.0 eV from a metal with trapped electrons, 0.2 ± 0.1 from a hydride's metal and 0.1 ± 0.2 from an O beside a vacancy. Beside a charged defect that was alone, with no free carriers, the shifts would be roughly 0.2 eV higher for each positive charge and lower for each negative one, which can be 100% of them, and that isn't added. The few drawn atoms leave the zero of the shifts with a hole unsure by about 0.04 eV, or 8% of a shift of 0.5 eV. In five defects' cells, a cutoff of 600 eV or four k-points moved r²SCAN's shifts by at most 0.01 eV, or 2% of their mean size. Between gases, such shifts were within about 5% of those of PySCF with all electrons, though each metal had only two or three gases. No larger cell was tried, and no second code has repeated a film.", "lab_check": "Against hydroxyls' measured O 1s shifts in eight crystalline hydroxides and oxyhydroxides, r²SCAN's were 14% (0.16 eV) off on average, mostly too small, which passes our bar of 25%. LAK's and HSE06's were 12% off. In amorphous InGaZnO₄, ZnGa₂O₄ and ZnAl₂O₄, seven separations of O 1s from a metal's line, less the same in that metal's own oxide, were 92% (0.23 eV) off in r²SCAN, which misses that bar, though the sources themselves scatter by 0.1 to 0.3 eV. The shifts of metal–metal bonds in GaSe and InSe had the right sign and were 33% too small, but are too few for a test. No shift at a vacancy or a hydride was checked.", "series": "XPS shifts: oxygen vacancies in amorphous Ga–Zn oxide (Ga:Zn = 1:1)", "cell": {"name": "cell 6, site 87", "atoms_with_no_defect": "Ga36 Zn36 O90", "side_Å": 12.66, "film's_density_g/cm³": 5.17}, "charge": "+2", "metals_about_the_vacant_site_in_the_perfect_film": "GaZn2", "atoms_within_4_Å_of_the_defect_or_described_below,_by_their_numbers_in_this_cell,_xyz_in_Å": "the vacant site: 0.00 0.00 0.00; Zn 57: 1.64 0.28 -0.94; O 94: 1.35 1.13 0.78; O 155: -0.93 1.97 -0.67; O 129: -1.77 -1.40 -0.69; Ga 3: -1.90 0.36 -1.41; Zn 51: -0.51 -2.20 0.89; Ga 28: 0.25 2.59 0.63; O 86: 1.37 -1.59 -1.68; O 98: -0.62 -1.13 2.42; Zn 44: 0.58 0.30 2.75; O 97: -0.88 0.50 -2.93; O 131: -0.69 2.04 2.24; Zn 36: -2.46 1.72 1.44; O 72: 1.72 1.84 -2.22; O 124: -3.28 0.82 -0.07; O 140: 1.56 -2.77 1.16; Zn 38: -0.24 2.27 -2.52; O 157: 3.53 -0.26 -0.40; Zn 40: 3.07 -1.42 1.24; Zn 59: 1.50 -3.35 -0.80; Zn 39: 3.00 1.63 1.64; O 127: -0.51 -3.75 -0.39; Zn 67: -3.63 -1.12 0.20; O 153: 2.67 -0.11 2.73; Ga 34: -1.77 -3.01 -1.65", "atoms": [{"line": "O 1s of atom 86", "is": "the most changed O within 4 Å", "neighbours_(and_how_many_O_each_metal_has)": "Zn at 1.98 Å (4 O), Zn at 1.98 Å (4 O), Zn at 2.01 Å (4 O), Zn at 2.03 Å (4 O)", "from_the_defect_Å": 2.69, "in_the_perfect_film": "Zn at 1.90 Å (4 O), Zn at 1.91 Å (4 O), Zn at 1.93 Å (4 O)", "moved_from_there_Å": 0.42, "initial-state_shift_in_r²SCAN_eV": 0.16, "of_which_the_change_from_the_perfect_film_eV": 0.99, "shift_with_the_hole_eV": {"r²SCAN": -0.18, "LAK": -0.21, "HSE06": -0.21}}, {"line": "Zn 2p of atom 51", "is": "the most changed metal within 4 Å", "neighbours": "O at 1.86, 2.02, 2.16 and 2.18 Å; nearest metal Zn at 2.87 Å", "from_the_defect_Å": 2.42, "in_the_perfect_film": "O at 1.95, 2.01, 2.06, 2.18 and 2.33 Å; nearest metal Zn at 2.89 Å", "moved_from_there_Å": 0.45, "initial-state_shift_in_r²SCAN_eV": 0.74, "of_which_the_change_from_the_perfect_film_eV": 0.8, "shift_with_the_hole_eV": {"r²SCAN": 0.72, "LAK": 0.76, "HSE06": 0.73}}], "other_atoms_within_4_Å": {"columns": "the atom (and its neighbours), its distance from the defect in Å, its initial-state shift in r²SCAN, and the change in that from the perfect film, in eV", "rows": ["Zn 57 (4 O) 1.91 0.36 0.65", "O 94 (GaZn3) 1.93 0.05 0.64", "O 155 (Ga2Zn) 2.28 -0.28 0.24", "O 129 (Ga2Zn2) 2.36 0.52 0.45", "Ga 3 (5 O, was 4 O) 2.39 0.18 0.46", "Ga 28 (5 O, was 4 O) 2.68 0.38 0.56", "O 98 (GaZn2) 2.75 -0.15 0.35", "Zn 44 (5 O, was 4 O) 2.83 0.16 -0.09", "O 97 (GaZn2) 3.10 -0.43 -0.36", "O 131 (Ga2Zn2) 3.10 0.14 -0.58", "Zn 36 (4 O) 3.33 -0.19 -0.31", "O 72 (GaZn3) 3.36 0.42 0.35", "O 124 (Ga2Zn2, was Ga2Zn) 3.38 0.24 0.03", "O 140 (GaZn3) 3.39 0.31 0.15", "Zn 38 (4 O) 3.40 0.04 0.06", "O 157 (GaZn3, was Zn4) 3.56 -0.33 0.25", "Zn 40 (4 O) 3.61 0.51 0.34", "Zn 59 (4 O) 3.76 0.41 0.37", "Zn 39 (4 O, was 5 O) 3.79 0.60 0.50", "O 127 (Ga2Zn2) 3.80 0.89 0.54", "Zn 67 (4 O) 3.80 0.56 0.15", "O 153 (GaZn3) 3.82 0.41 -0.19", "Ga 34 (4 O) 3.86 0.20 0.34"]}, "initial-state_shifts_in_r²SCAN_of_the_cell's_89_O": {"mean_change_from_the_perfect_film_of_the_13_within_4_Å_eV": 0.22, "greatest_eV": {"here": 1.26, "at_the_same_sites_in_the_perfect_film": 1.06}, "number_over_+0.8_eV": {"here": 5, "at_the_same_sites_in_the_perfect_film": 1}}, "rough_addition_to_the_shifts_beside_the_defect_if_it_were_alone,_with_no_background_or_free_carriers,_as_a_point_charge_in_the_film's_calculated_static_permittivity_eV": 0.49, "mean_seconds_for_one_hole_on_16_vCPUs,_with_the_last_two_starting_from_r²SCAN's_orbitals": {"the start in PBEsol": 286, "r²SCAN": 312, "LAK": 295, "HSE06": 2561}, "run_times": ["r²SCAN ground state, with core levels and field gradients, in VASP, 2 runs (161 to 162 atoms): 529 to 685 s each on 16 vCPUs (AMD EPYC).", "single points with a core hole in r²SCAN, then LAK, then HSE06, in VASP, 2 runs (161 atoms): 3,260 to 3,652 s each on 16 vCPUs (Intel Xeon).", "LAK ground state, with core levels and field gradients, in VASP (161 atoms): 778 s on 16 vCPUs (AMD EPYC).", "HSE06 ground state, with core levels and field gradients, in VASP (161 atoms): 2,001 s on 16 vCPUs (Intel Xeon)."]}